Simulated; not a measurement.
{"formula": "Rb2Mg2BiSb", "space_group": "P4mm", "property": "refractive index and optical absorption", "method": {"name": "r²SCAN with spin–orbit coupling, by independent particles, with the shift that would give HSE06's gap without the coupling, and without excitons, local fields or phonons", "program": "dft", "known_error": "In our tests it missed 15 measured gaps of compounds of Tl, Pb or Bi by 0.4 eV on average, mostly too low, and eight refractive indices were 4% too high."}, "notes": ["Each transition is smeared by 0.1 eV, which limits how well an onset is placed.", "The remaining notes are on the crystal's structure and ground state.", "Without spin–orbit coupling, the gap in r²SCAN+rVV10 of a compound of Pb, Bi or Po can be far wider than the real one, as it is in PbTe and Bi₂Te₃.", "With spin–orbit coupling a gap in r²SCAN+rVV10 is usually too narrow, so it needn't be nearer the real one than the gap without."], "caution": "Some of these results are doubtful; see the notes after them.", "values": {"refractive_index_at_long_wavelengths": 2.84, "electronic_permittivity": 8.05, "refractive_index_at_589_nm": 3.52, "refractive_index_at_589_nm_by_polarisation": {"across c": 3.59, "along c": 3.36}, "birefringence_at_long_wavelengths": 0.135, "birefringence_at_589_nm": 0.229, "abbe_number": null, "onset_of_direct_absorption_at_1_per_μm_eV": 1.3, "onset_above_band_gap_eV": 0.32, "onset_of_direct_absorption_at_10_per_μm_eV": 2.19, "direct_absorption_at_589_nm_per_μm": 7.5, "efficiency_of_an_ideal_solar_cell_0.5_μm_thick_by_direct_absorption_percent": 24.5}, "structure": {"cell": {"a": 4.907, "c": 8.547}, "sites": [["Rb", "1a", 0, 0, 0], ["Rb", "1b", 0.5, 0.5, 0.2933], ["Mg", "2c", 0.5, 0, 0.6514], ["Bi", "1a", 0, 0, 0.4536], ["Sb", "1b", 0.5, 0.5, 0.8398]], "relaxed_in": "r²SCAN+rVV10", "starting_structure": "a calculated one from the Open Quantum Materials Database"}, "ground_state": {"method": "r²SCAN+rVV10", "program": "dft", "energy_above_hull_meV_per_atom": 1, "magnetic_order": "none"}, "notes_on_the_results": {"notes": ["Every transition is moved up by 0.07 eV, which without the coupling would make the least direct gap 1.45 eV, as in HSE06. The coupling narrows r²SCAN's least direct gap by 0.40 eV, to 0.98 eV, which the shift makes 1.05 eV. It narrows r²SCAN's band gap by 0.41 eV, and the same change turns the 1.39 eV in HSE06 into 0.98 eV.", "Some polarisation reaches 1 per μm at 1.14 eV, and at 1.48 eV all of them do, a spread of 0.34 eV. By axis, it is first reached at 1.14 eV across c and 1.48 eV along c.", "Up to 8 eV, the mean ε₂, smoothed by 0.1 eV, has a peak of 14 at 3.4 eV.", "Light of 589 nm lies above the direct gap, so the index there is the real part of a complex one, which we haven't tested and which can change fast with the wavelength. The mean index rises by 0.3076 from 656 to 486 nm, for an Abbe number of 8.2, which doesn't count, since the crystal absorbs at or near those wavelengths.", "Sunlight (AM1.5G) offers 49.3 mA/cm² above the band gap of 0.98 eV, of which a film 500 nm thick on a mirror, with no reflection at its front, absorbs 38.9 by direct transitions. With only the radiative loss of a perfect absorber with that gap, a film's efficiency would be 24.5%.", "Without the coupling, by the same functional and shift, absorption would reach 1 per μm at 1.53 eV, which is 0.14 eV above its band gap of 1.39 eV; the spread between polarisations would be 0.45 eV; at 589 nm the absorption would be 4.8 per μm and the index 3.41; a film's efficiency would be 27.4%."]}, "run_times": {"this_property": ["r²SCAN single point, 2 runs (6 atoms): 12 s (75 k-points) and 20 s (192 k-points) on 4 vCPUs (Intel Xeon).", "r²SCAN single point with band energies, 2 runs (6 atoms, 75 k-points): 12 s (bands at 19 k-points) and 27 s (bands at 59 k-points) on 4 vCPUs (Intel Xeon).", "HSE06 single point with band energies (6 atoms, 64 k-points, bands at 1 k-point): 19 s on 16 vCPUs (Intel Xeon).", "r²SCAN+SOC single point with band energies (6 atoms, 75 k-points, with a search for the band edges over many further k-points): 11 s on 16 vCPUs (Intel Xeon).", "r²SCAN+SOC single point with independent-particle optics (6 atoms, 144 k-points, 9,216-point k-mesh for the optics, 140 bands): 8.2 min on 16 vCPUs (Intel Xeon).", "r²SCAN single point with independent-particle optics (6 atoms, 144 k-points, 9,216-point k-mesh for the optics, 70 bands): 82 s on 16 vCPUs (Intel Xeon).", "r²SCAN single point with independent-particle optics (6 atoms, 96 k-points, 48-point k-mesh for the optics, 70 bands, k·p interpolation between the k-points): 57 s on 4 vCPUs (Intel Xeon).", "Together these used 2.8 vCPU-hours."]}}